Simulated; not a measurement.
{"formula": "LaHfPd4Al2", "space_group": "P-6m2", "property": "relaxed structure and formation energy", "method": {"name": "r²SCAN", "program": "dft", "known_error": "On alloys and other crystals with few anions or none in our tests, it missed measured formation enthalpies by 0.05 eV per atom and volumes by 1.5% on average. Its competing phases and elements may have used any of our builds. Put on one zero, their energies agreed within 0.13 meV per atom in nine of ten, but about one magnetic run in fifty ended in another state."}, "notes": ["A learned potential took the relaxation's first steps, and DFT finished it. No distortion of lower symmetry was looked for, except any that an order of spins or orbitals brings, so the crystal may be unstable against one.", "The values with spin–orbit coupling rest on a further run, with no atom moved. All the others leave it out.", "The hull is built from a list of measured and predicted phases of these elements, in the same method. Most of those were relaxed by a learned potential and then loosely by DFT, which in a few left the potential's cell as it was.", "In our tests the cohesive energies of 22 transition metals missed by 0.4 eV per atom on average, and a compound carries its elements' errors in proportion.", "The states at the Fermi level are averaged over about 0.1 eV.", "A label such as Pd1 counts that element's sites, in the structure's order.", "Our list of phases has no other structure of this formula, so none was compared."], "values": {"formation_energy_eV_per_atom": -0.839, "energy_above_hull_meV_per_atom": 31, "cohesive_energy_eV_per_atom": 5.07, "band_gap_eV": 0.0, "states_at_fermi_level_per_eV_per_atom": 0.68, "unenhanced_sommerfeld_coefficient_mJ_per_K2_per_mol_of_atoms": 1.61, "density_g_per_cm3": 8.83, "volume_Å3_per_atom": 18.74, "magnetic_order": "none", "formation_energy_with_spin_orbit_eV_per_atom": -0.839, "band_gap_with_spin_orbit_eV": 0.0, "states_at_fermi_level_with_spin_orbit_per_eV_per_atom": 0.68, "dimensions_of_bonding": 3, "is_polar": false, "nearest_neighbours_Å": {"Pd–Al": 2.59, "Hf–Pd": 2.78, "La–Pd": 3.09}, "neighbours": {"La": "8 Pd (6 at 3.09 and 2 at 3.18 Å) and 6 Al at 3.59 Å", "Hf": "8 Pd (2 at 2.78 and 6 at 2.87 Å) and 6 Al at 3.22 Å", "Pd1": "3 Al at 2.59 Å, 4 Pd (1 at 2.79 and 3 at 2.87 Å), 3 Hf at 2.87 Å and 1 La at 3.18 Å", "Pd2": "3 Al at 2.63 Å, 1 Hf at 2.78 Å, 3 Pd at 2.87 Å and 3 La at 3.09 Å", "Al": "6 Pd (3 at 2.59 and 3 at 2.63 Å), 3 Hf at 3.22 Å and 3 La at 3.59 Å"}, "lowest_mixture_of_other_formulas": [{"formula": "Pd2HfAl", "space_group": "Fm-3m", "share_of_atoms": 0.5, "formation_energy_eV_per_atom": -0.834, "structure_is_from": "the Materials Project"}, {"formula": "LaPd2Al", "space_group": "Pnma", "share_of_atoms": 0.5, "formation_energy_eV_per_atom": -0.905, "structure_is_by_analogy": true}], "energy_above_that_mixture_meV_per_atom": 31}, "structure": {"cell": {"a": 4.351, "c": 9.144}, "sites": [["La", "1a", 0, 0, 0], ["Hf", "1d", "1/3", "2/3", 0.5], ["Pd", "2g", 0, 0, 0.3477], ["Pd", "2h", "1/3", "2/3", 0.1961], ["Al", "2i", "2/3", "1/3", 0.2805]], "relaxed_in": "r²SCAN", "before_relaxation": {"source": "a calculated one from the Open Quantum Materials Database", "space_group": "P-6m2", "cell": {"a": 4.364, "c": 9.121}, "sites": [["La", "1a", 0, 0, 0], ["Hf", "1d", "1/3", "2/3", 0.5], ["Pd", "2g", 0, 0, 0.3472], ["Pd", "2h", "1/3", "2/3", 0.1934], ["Al", "2i", "2/3", "1/3", 0.2781]]}}, "notes_on_the_results": {"notes": ["The formation energy is relative to double hcp La, hcp Hf, fcc Pd (ferromagnetic in r²SCAN, unlike the real metal; the moments lower that metal by about 10 meV per Pd atom) and fcc Al.", "No lower state came from starting with parallel spins."]}, "run_times": {"relaxation_and_ground_state": ["The learned potential PET-MAD, first guess at the structure, which DFT may not use (8 atoms): 13 s on 4 vCPUs (AMD EPYC).", "r²SCAN single point, 5 runs (8 atoms): from 11 s (256 k-points, light settings) to 27 s (864 k-points) on 4 vCPUs (AMD EPYC), summing to 99 s.", "r²SCAN relaxation (8 atoms, 324 k-points, 5 steps): 26 s on 4 vCPUs (AMD EPYC).", "r²SCAN single point with band energies (8 atoms, 405 k-points, bands at 128 k-points): 33 s on 4 vCPUs (AMD EPYC).", "r²SCAN single point with density of states (8 atoms, 196 k-points, 1,568-point k-mesh for the density of states): 27 s on 4 vCPUs (AMD EPYC).", "r²SCAN+SOC single point with density of states (8 atoms, 196 k-points, 1,568-point k-mesh for the density of states): 32 s on 16 vCPUs (AMD EPYC).", "Together these used 22 vCPU-minutes."]}}